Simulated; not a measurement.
{"formula": "CuNiS2", "space_group": "P-4m2", "property": "magnetocrystalline anisotropy and orbital moments", "method": {"name": "r²SCAN with spin–orbit coupling, in the projected form, by second variation, summed by tetrahedra, without the spins' canting", "program": "dft", "known_error": "On 20 ferromagnetic metals in our tests, given their measured structures and orders, it had the measured easy direction for 16 and the anisotropy constant within a factor of two for 10, but another order can reverse its sign. r²SCAN has no unique form for spins that can tilt. On 60 random magnets with small cells, in the DFT code but with smearing, older PAW data and coarser k-meshes, the spin–orbit part in its multicollinear form, which we trust less, differed from the projected form's by a median of 21%, and had the other sign for 6."}, "notes": ["The anisotropy is for 0 K, and includes the dipolar energy. We haven't tested the orbital moments against measurements.", "The remaining notes are on the crystal's structure and ground state.", "Without a U, r²SCAN can turn an insulating sulfide or selenide with moments into a metal, as r²SCAN did GaV₄S₈ in our tests, though most such metals had no gap in HSE06 either.", "r²SCAN can give a metal moments that are too large, or that the real one lacks, and can choose the wrong order."], "caution": "The crystal's structure or ground state is in some doubt; see the notes after the results.", "structure": {"cell": {"a": 3.628, "c": 5.108}, "sites": [["Cu", "1a", 0, 0, 0], ["Ni", "1c", 0.5, 0.5, 0.5], ["S", "2g", 0, 0.5, 0.2608]], "relaxed_in": "r²SCAN", "starting_structure": "a calculated one from the Alexandria database"}, "values": {"anisotropy_constant_MJ_per_m3": -0.046, "anisotropy_energy_meV_per_magnetic_atom": -0.019, "easy_plane_at_right_angles_to": "c", "direction_is_clear_of_the_k_point_error": false, "orbital_moments_μB": {"spins along c": {"Ni": 0.08}, "spins along a": {"Ni": 0.073}}}, "ground_state": {"method": "r²SCAN", "program": "dft", "energy_above_hull_meV_per_atom": 32, "magnetic_order": "antiferromagnetic"}, "notes_on_the_results": {"notes": ["In the calculated order, spins are opposed in all of the Ni–Ni pairs at 3.63 Å and in half at 5.11 Å. The real crystal's pattern can be another.", "Spin–orbit coupling is added to the collinear state by second variation. In r²SCAN the spin moments within atomic spheres are Ni ±0.97 μB.", "The spins come out lying in the plane at right angles to c. Along c they cost 0.0192 meV per magnetic atom more, so K = −0.046 MJ/m³, to within about 0.043 from the k-points and how they are summed. K is too near its error, so which direction is easier isn't settled.", "In meV per magnetic atom, the energy along a less that along c is made of −0.056 from spin–orbit coupling in second variation with smearing, +0.036 from removing the smearing and +0.001 from the dipolar fields between the atoms (without a sample's shape). Half the change in each element's spin–orbit energy is Cu −0.026, Ni −0.037, S +0.007. That splits what two elements cause together equally between them, and would add up to the first part if second order were exact. The shares leave out what removing the smearing adds, so they are at best a rough guide to which element causes the anisotropy.", "Orbital moments are means over a site's atoms, projected on orthogonalised (Löwdin) atomic orbitals, in second variation, and positive where parallel to the atom's spin.", "The dipolar part is summed over the spin density of the run without spin–orbit coupling. It leaves out each atom's field on itself, taking an atom to be all the points that lie nearest to it. With touching spheres as the atoms, it would be +0.0010 meV per magnetic atom, in place of +0.0011.", "In its projected form, r²SCAN sees the spin density only along the direction that is being tested, so a tilt of the spins away from that direction has no exchange field. Symmetry lets the spins cant when they lie along some of these directions. The projected form leaves out the energy of that canting, which can exceed the whole anisotropy, and reverse its sign.", "The finest k-mesh has 1,152 points. The directions' energies are summed on it by tetrahedra, which have no smearing but converge more slowly with the k-mesh. The density, the spin and orbital moments and the elements' shares have a Gaussian smearing of 0.1 eV. The PAW data and the cutoff, of 528 eV, are the defaults of the DFT code.", "The remaining notes are on the crystal's structure and ground state.", "Another structure of this formula, one from Alexandria in space group Cmc2_1, lies 12 meV per atom below the crystal."]}, "run_times": {"this_property": ["r²SCAN single point (16 atoms, 144 k-points, spin-polarised): 41 s on 4 vCPUs (Intel Xeon).", "NumPy and SciPy, dipolar sum over the spin density: 10 s on 4 vCPUs (Intel Xeon).", "r²SCAN single point with force-theorem magnetic anisotropy, continued from the converged state (16 atoms, 144 k-points, 1,152-point k-mesh for the non-self-consistent bands, spin-polarised): 5.5 min on 4 vCPUs (Intel Xeon).", "Together these used 25 vCPU-minutes."]}}